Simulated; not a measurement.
{"film": "amorphous In–Ga–Zn oxide (In:Ga:Zn = 10:1:1)", "defect": "one added H", "method": "Plane-wave PAW DFT in VASP 6.6.1, with the potentials In_d, Ga_d_GW, Zn, O and H, at 450 eV, in a periodic amorphous cell of about 72 metal atoms, made self-consistent at the one k-point (¼, ¼, ¼). Each run begins with a rough one in PBEsol, which in a charged cell gives a BRMIX warning, as it starts from neutral atoms. Every run is a single point at a structure that r²SCAN relaxed in our DFT code, in a cell that a learned potential had quenched. A defect's structure is a minimum from a search about one site. It needn't be the lowest there, nor its charge the stable one. The cell has one defect for about 100 O, and a uniform background cancels any charge. Its O are matched to the perfect film's by the least movement, which also names any vacant site, and a distance from the defect is from the nearest of that site and its H. r²SCAN and LAK are meta-GGAs, and HSE06 is a screened hybrid. A quadrupole coupling, as NMR sees it, is C_Q = eQV_zz/h, where V_zz is the largest principal value in size of the electric field gradient at the nucleus, with the atoms at rest and no spin. η is that tensor's asymmetry, from 0 to 1, and near 1 the sign of C_Q means little. Q is 2.85783 for ²H, −25.58 for ¹⁷O, 772 for ¹¹⁵In, 107 for ⁷¹Ga and 122 for ⁶⁷Zn, in mb (Pyykkö, Mol. Phys. 116, 1328, 2018), the last good to 8%. The cores are frozen, so their polarisation is left out. The atoms described are any H, any hydroxyl's O, the nearest metal to any H on metal and, where electrons are trapped, the nearby metal or pair of metals whose spheres gain most s electrons in r²SCAN. Beside an H, those must also match the metals that hold the electrons in our DFT code. If that leaves no O or no metal, the most changed one is added, which is that within 4 Å whose 1s level the defect moves most, up or down. In, Ga and Zn count as bonded to O within 2.65, 2.35 and 2.5 Å, and to H within 2.45, 2.2 and 2.25, and H to O within 1.3.", "film's_making": "The film is modelled by 7 cubic, periodic and stoichiometric cells of 177 atoms, with no surface and no hydrogen of their own. A learned potential cooled each from a melt, at 30 K/ps from 1,900 to 700 K, at no pressure. Most compositions were cooled more slowly, but those like this one then tend to crystallise. 1 more of this film's cells was dropped for beginning to crystallise. r²SCAN relaxed the cells to zero pressure, though a cube keeps a shear stress of about 1 GPa, and aged them: it put a vacancy (neutral, and +2) or a proton at each O, or a hydride beside each metal atom, relaxed, undid that and relaxed again, and kept any form that was over 0.04 eV lower with no O–O or metal–metal bond. A wider search can still find lower ones. A sputtered or ALD film isn't made so, and its structure may differ.", "known_errors": "Against PySCF's r²SCAN with all electrons in 11 small molecules, the gradients at In, Ga and Zn were on average 10 to 12% too small with the usual potentials, and 2 to 4% with semicore ones, which free the next s and p shells. With either they were about 4% too small at O, and 3% too large at H. In four cells of amorphous InGaZnO₄, semicore potentials raised In's by 10%, Ga's by 9% and Zn's by 4%. No value here is corrected for that. In five defects' cells with the usual potentials, a cutoff of 600 eV or four k-points moved an element's in r²SCAN by under 1% on average. No larger cell was tried, and no second code has repeated a film.", "lab_check": "Against seven measured couplings of Zn, Ga and O in crystalline oxides and hydroxides, r²SCAN's median miss was 20%, which misses our bar of 15%, LAK's 20% and HSE06's 18%. r²SCAN's were 20 to 26% too small at three Ga, 43% at the one Zn, and up to 17% too large at three O. With semicore potentials, which we tried afterwards, its median miss was 18%. We found none at In or H, or in a film.", "series": "Quadrupole couplings: added H atoms in amorphous In–Ga–Zn oxide (In:Ga:Zn = 10:1:1)", "cell": {"name": "cell 4, site 130", "atoms_with_no_defect": "In60 Ga6 Zn6 O105", "side_Å": 13.36, "film's_density_g/cm³": 6.57}, "charge": "−1", "hydrogen_is": "a hydroxyl", "atoms_within_4_Å_of_the_defect_or_described_below,_by_their_numbers_in_this_cell,_xyz_in_Å": "H 177: 0.00 0.00 0.00; O 142: -0.93 0.29 -0.08; O 118: 1.85 -0.24 0.60; In 26: -1.59 0.73 1.88; Ga 64: 1.77 1.32 1.57; In 14: -2.17 -0.84 -1.41; O 130: 0.97 2.59 0.41; O 88: 0.39 0.65 2.72; O 150: -0.39 -1.11 -2.59; O 75: -1.36 -2.72 -0.48; In 54: 2.67 -0.92 -1.24; Zn 67: 0.30 0.60 -3.17; O 163: 2.17 0.74 -2.32; In 20: -1.77 2.45 -1.41; O 108: 1.96 -2.72 -0.22; O 152: -1.86 2.76 0.62; In 2: 0.49 -2.92 -1.75; O 128: -1.73 -1.27 2.75; In 13: 1.86 2.69 -1.55; O 127: -0.03 2.54 -2.61; In 56: 2.59 -1.92 1.79; O 171: -2.56 0.98 -2.50; In 30: -1.47 -3.03 1.60; O 92: 0.58 -2.86 2.51; In 21: 3.23 2.97 2.90", "about_this_form": ["A wider search in r²SCAN has since found a lower form at this site and charge.", "Its H is bonded as at charge +1, and metals nearby trap the two further electrons. Except in Ga-rich films with no In, such forms nearly always lie over their site's form at +1 in HSE06, even with the Fermi level at the conduction edge.", "The film doesn't go back once this defect is undone, so its changes include a lasting rearrangement."], "nuclei": [{"nucleus": "²H of atom 177", "is": "a hydroxyl's H", "neighbours_(and_how_many_O_each_metal_has)": "nearest O at 0.983 and 1.96 Å; its O has In at 2.11 Å (6 O), In at 2.14 Å (6 O)", "C_Q_MHz": {"r²SCAN": 0.242, "LAK": 0.241, "HSE06": 0.243}, "η": {"r²SCAN": 0.07, "LAK": 0.07, "HSE06": 0.07}}, {"nucleus": "¹⁷O of atom 142", "is": "a hydroxyl's O", "neighbours_(and_how_many_O_each_metal_has)": "In at 2.11 Å (6 O), In at 2.14 Å (6 O); H at 0.983 Å", "from_the_defect_Å": 0.98, "in_the_perfect_film": "In at 2.01 Å (6 O), In at 2.05 Å (6 O), In at 2.22 Å (5 O)", "moved_from_there_Å": 0.38, "in_the_perfect_film_in_r²SCAN": {"C_Q_MHz": 3.81, "η": 0.72}, "C_Q_MHz": {"r²SCAN": -6.03, "LAK": -6.28, "HSE06": -6.02}, "η": {"r²SCAN": 0.75, "LAK": 0.65, "HSE06": 0.79}}, {"nucleus": "¹¹⁵In of atom 21", "is": "a metal with a share of the trapped electrons", "neighbours": "O at 2.07, 2.16, 2.25 and 2.55 Å; nearest metal Ga at 2.57 Å", "from_the_defect_Å": 5.26, "in_the_perfect_film": "O at 2.04, 2.05, 2.05, 2.30 and 2.38 Å; nearest metal Ga at 3.08 Å", "moved_from_there_Å": 0.33, "s_electrons_gained_in_r²SCAN": 0.13, "in_the_perfect_film_in_r²SCAN": {"C_Q_MHz": -308, "η": 0.73}, "C_Q_MHz": {"r²SCAN": -359, "LAK": -373, "HSE06": -385}, "η": {"r²SCAN": 0.5, "LAK": 0.48, "HSE06": 0.49}}, {"nucleus": "⁷¹Ga of atom 64", "is": "a metal with a share of the trapped electrons", "neighbours": "O at 1.84, 1.89 and 1.92 Å; nearest metal In at 2.57 Å", "from_the_defect_Å": 2.71, "in_the_perfect_film": "O at 1.81, 1.85, 1.86 and 1.87 Å; nearest metal In at 3.08 Å", "moved_from_there_Å": 0.34, "s_electrons_gained_in_r²SCAN": 0.08, "in_the_perfect_film_in_r²SCAN": {"C_Q_MHz": 8.1, "η": 0.68}, "C_Q_MHz": {"r²SCAN": -18.8, "LAK": -20.1, "HSE06": -19.6}, "η": {"r²SCAN": 0.65, "LAK": 0.61, "HSE06": 0.66}}], "other_atoms_within_4_Å": {"columns": "the atom (and its neighbours), its distance from the defect in Å, C_Q in MHz in the perfect film in r²SCAN, the same here in r²SCAN, LAK and HSE06, and η here in r²SCAN", "rows": ["O 118 (In2Ga) 1.96 4.51 3.45 3.16 3.69 0.61", "In 26 (6 O) 2.57 -203 149 148 156 0.95", "In 14 (6 O) 2.72 323 -114 -114 -120 0.98", "O 130 (In2Ga) 2.80 4.97 5.24 4.93 5.49 0.12", "O 88 (In3Ga) 2.83 -2.36 -2.39 -2.28 -2.44 0.64", "O 150 (In3Zn) 2.84 -2.23 -2.16 -2.10 -2.16 0.72", "O 75 (In3Zn) 3.07 1.68 -1.61 -1.47 -1.79 0.66", "In 54 (5 O) 3.09 112 145 143 152 0.57", "Zn 67 (4 O) 3.24 -16.7 18.6 19.0 19.1 0.77", "O 163 (In3Zn) 3.26 1.97 1.85 1.63 2.03 0.67", "In 20 (4 O, was 5 O) 3.33 142 -249 -248 -263 0.96", "O 108 (In3Zn) 3.36 -2.81 2.66 2.47 2.84 0.76", "O 152 (In3Ga) 3.38 2.97 -2.17 -2.06 -2.27 0.90", "In 2 (6 O) 3.44 164 160 158 169 0.82", "O 128 (In4) 3.49 1.35 -1.71 -1.58 1.81 0.97", "In 13 (6 O) 3.62 -141 -100 -98 -104 0.20", "O 127 (In3Zn) 3.64 -1.87 -2.09 -2.01 2.15 0.97", "In 56 (6 O) 3.69 202 127 125 132 0.50", "O 171 (In3, was In4) 3.72 3.98 4.40 4.04 4.70 0.98", "In 30 (5 O) 3.73 -152 -154 -152 -162 0.66", "O 92 (In4) 3.85 1.35 -1.73 -1.59 -1.85 0.68"]}, "run_times": ["r²SCAN ground state, with core levels and field gradients, in VASP, 2 runs (177 to 178 atoms): 444 to 661 s each on 16 vCPUs (Intel Xeon).", "LAK ground state, with core levels and field gradients, in VASP (178 atoms): 868 s on 16 vCPUs (AMD EPYC).", "HSE06 ground state, with core levels and field gradients, in VASP (178 atoms): 3,471 s on 16 vCPUs (AMD EPYC)."]}